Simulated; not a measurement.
{"formula": "Ti5TaIr2", "space_group": "P-4m2", "property": "relaxed structure and formation energy", "method": {"name": "r²SCAN", "program": "our DFT code", "known_error": "On alloys and other crystals with few anions or none in our tests, it missed measured formation enthalpies by 0.05 eV per atom and volumes by 1.5% on average. Its competing phases and elements may have used one too. Put on one zero, their energies agreed within 0.13 meV per atom in nine of ten, but about one magnetic run in fifty ended in another state."}, "notes": ["A learned potential took the relaxation's first steps, and DFT finished it. No distortion of lower symmetry was looked for, except any that an order of spins or orbitals brings, so the crystal may be unstable against one.", "The values with spin–orbit coupling rest on a further run, with no atom moved and the spins started along c. All the others leave it out. In our tests on six compounds, our DFT code and VASP differed by 0.01 eV per atom on average in the coupling's effect on the formation energy.", "The hull is built from a list of measured and predicted phases of these elements, in the same method. Most of those were relaxed by a learned potential and then loosely by DFT, which in a few left the potential's cell as it was.", "In our tests the cohesive energies of 22 transition metals missed by 0.4 eV per atom on average, and a compound carries its elements' errors in proportion.", "The states at the Fermi level are averaged over about 0.1 eV.", "A label such as Ti1 counts that element's sites, in the structure's order.", "The formation energy is relative to ω-Ti (lower in r²SCAN than its usual form), bcc Ta and fcc Ir.", "Our list of phases has no other structure of this formula, so none was compared."], "caution": "Some of these results are doubtful; see the notes after them.", "structure": {"cell": {"a": 5.029, "c": 5.01}, "sites": [["Ti", "1a", 0, 0, 0], ["Ti", "4k", 0.2496, 0.5, 0.2467], ["Ta", "1d", 0, 0, 0.5], ["Ir", "2g", 0, 0.5, 0.746]], "relaxed_in": "r²SCAN", "before_relaxation": {"source": "a calculated one from the Open Quantum Materials Database", "space_group": "P-4m2", "cell": {"a": 5, "c": 5.076}, "sites": [["Ti", "1a", 0, 0, 0], ["Ti", "4k", 0.2491, 0.5, 0.2474], ["Ta", "1d", 0, 0, 0.5], ["Ir", "2g", 0, 0.5, 0.7471]]}}, "values": {"formation_energy_eV_per_atom": -0.608, "energy_above_hull_meV_per_atom": 0, "cohesive_energy_eV_per_atom": 6.31, "band_gap_eV": 0.0, "states_at_fermi_level_per_eV_per_atom": 0.86, "unenhanced_sommerfeld_coefficient_mJ_per_K2_per_mol_of_atoms": 2.03, "density_g_per_cm3": 10.55, "volume_Å3_per_atom": 15.84, "magnetic_order": "antiferromagnetic", "kind_of_order_is_decided_in_this_method": false, "net_moment_μB_per_formula_unit": 0.0, "formation_energy_with_spin_orbit_eV_per_atom": -0.62, "band_gap_with_spin_orbit_eV": 0.0, "states_at_fermi_level_with_spin_orbit_per_eV_per_atom": 0.85, "dimensions_of_bonding": 3, "is_polar": false, "nearest_neighbours_Å": {"Ti–Ta": 2.5, "Ti–Ti": 2.51, "Ti–Ir": 2.8}, "neighbours": {"Ti1": "2 Ta at 2.50 Å (180° apart), 4 Ir at 2.82 Å and 8 Ti at 3.07 Å", "Ti2": "8 Ti (2 at 2.51 to 2.52 and 6 at 3.05 to 3.10 Å), 4 Ir (1 at 2.80 and 3 at 2.81 Å) and 2 Ta at 3.08 Å", "Ta": "10 Ti (2 at 2.50 and 8 at 3.08 Å) and 4 Ir at 2.80 Å", "Ir": "10 Ti (2 at 2.80, 6 at 2.81 and 2 at 2.82 Å) and 2 Ta at 2.80 Å [icosahedron]"}, "lowest_mixture_of_other_formulas": [{"formula": "Ti3Ir", "space_group": "Pm-3n", "share_of_atoms": 0.5, "formation_energy_eV_per_atom": -0.614, "structure_is_from": "the Materials Project"}, {"formula": "Ti2TaIr", "space_group": "Ama2", "share_of_atoms": 0.5, "formation_energy_eV_per_atom": -0.602, "structure_is_from": "OQMD"}], "energy_above_that_mixture_meV_per_atom": 0}, "notes_on_the_results": {"notes": ["The relaxed crystal is itself among the listed phases, one from OQMD.", "The magnetic order is undecided, since the lowest states are too close to rank with confidence. DFT often gives a metal weak moments that the real one lacks, so this one's may not be real."]}, "run_times": {"relaxation_and_ground_state": ["The learned potential PET-MAD, first guess at the structure, which DFT may not use (8 atoms): 13 s on 4 vCPUs (AMD EPYC).", "Our DFT code, r²SCAN single point, 14 runs: from 11 s (8 atoms, 250 k-points, light settings) to 70 s (16 atoms, 128 k-points, spin-polarised, light settings) on 4 vCPUs (AMD EPYC), summing to 8.8 min.", "Our DFT code, r²SCAN single point, 4 runs (16 atoms, spin-polarised): from 20 s (5×5×5 k-mesh, light settings) to 38 s (128 k-points, light settings) on 16 vCPUs (AMD EPYC), summing to 2.0 min.", "Our DFT code, r²SCAN relaxation (8 atoms, 288 k-points, spin-polarised, 6 steps): 20 s on 16 vCPUs (AMD EPYC).", "Our DFT code, r²SCAN single point (16 atoms, 5×5×5 k-mesh, spin-polarised, light settings): 53 s on 4 vCPUs (AMD EPYC).", "Our DFT code, r²SCAN single point with band energies (16 atoms, 384 k-points, bands at 108 k-points, spin-polarised): 63 s on 16 vCPUs (AMD EPYC).", "Our DFT code, r²SCAN single point with density of states (16 atoms, 64 k-points, 512-point k-mesh for the density of states, spin-polarised): 26 s on 16 vCPUs (AMD EPYC).", "Our DFT code, r²SCAN+SOC single point with density of states (16 atoms, 64 k-points, 512-point k-mesh for the density of states): 3.0 min on 16 vCPUs (AMD EPYC).", "Together these used 2.5 vCPU-hours."]}}